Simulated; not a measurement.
{"formula": "Ti6CuSe2", "space_group": "P-62m", "property": "relaxed structure and formation energy", "method": {"name": "r²SCAN", "program": "dft", "known_error": "On compounds other than oxides and halides in our tests, it missed measured formation enthalpies by 0.06 eV per atom and volumes by 1.6% on average. Its competing phases and elements may have used any of our builds. Put on one zero, their energies agreed within 0.13 meV per atom in nine of ten, but about one magnetic run in fifty ended in another state."}, "notes": ["A learned potential took the relaxation's first steps, and DFT finished it. No distortion of lower symmetry was looked for, except any that an order of spins or orbitals brings, so the crystal may be unstable against one.", "The hull is built from a list of measured and predicted phases of these elements, in the same method. Most of those were relaxed by a learned potential and then loosely by DFT, which in a few left the potential's cell as it was.", "In our tests the cohesive energies of 22 transition metals missed by 0.4 eV per atom on average, and a compound carries its elements' errors in proportion.", "The states at the Fermi level are averaged over about 0.1 eV.", "A label such as Ti1 counts that element's sites, in the structure's order.", "The formation energy is relative to ω-Ti (lower in r²SCAN than its usual form), fcc Cu and trigonal Se.", "Our list of phases has no other structure of this formula, so none was compared."], "values": {"formation_energy_eV_per_atom": -0.631, "energy_above_hull_meV_per_atom": 26, "cohesive_energy_eV_per_atom": 4.75, "band_gap_eV": 0.0, "states_at_fermi_level_per_eV_per_atom": 0.54, "unenhanced_sommerfeld_coefficient_mJ_per_K2_per_mol_of_atoms": 1.28, "density_g_per_cm3": 5.96, "volume_Å3_per_atom": 15.74, "magnetic_order": "none", "dimensions_of_bonding": 3, "is_polar": false, "nearest_neighbours_Å": {"Ti–Cu": 2.44, "Ti–Se": 2.62}, "neighbours": {"Ti1": "4 Se at 2.70 Å, 1 Cu at 2.82 Å and 12 Ti (6 at 2.90 to 3.02 and 6 at 3.50 to 3.57 Å)", "Ti2": "2 Cu at 2.44 Å, 2 Se at 2.62 Å and 10 Ti (8 at 2.90 to 3.02 and 2 at 3.50 Å)", "Cu": "9 Ti (6 at 2.44 and 3 at 2.82 Å)", "Se": "9 Ti (3 at 2.62 and 6 at 2.70 Å)"}, "shortest_distances_of_other_pairs_Å": {"Cu–Cu": 3.5}, "lowest_mixture_of_other_formulas": [{"formula": "Ti2Se", "space_group": "Pnnm", "share_of_atoms": 0.667, "formation_energy_eV_per_atom": -0.927, "structure_is_from": "the Materials Project"}, {"formula": "Ti2Cu", "space_group": "I4/mmm", "share_of_atoms": 0.333, "formation_energy_eV_per_atom": -0.117, "structure_is_from": "the Materials Project"}], "energy_above_that_mixture_meV_per_atom": 26}, "structure": {"cell": {"a": 6.839, "c": 3.498}, "sites": [["Ti", "3f", 0.4127, 0, 0], ["Ti", "3g", 0.7508, 0, 0.5], ["Cu", "1a", 0, 0, 0], ["Se", "2d", "1/3", "2/3", 0.5]], "relaxed_in": "r²SCAN", "before_relaxation": {"source": "a calculated one from the Open Quantum Materials Database", "space_group": "P-62m", "cell": {"a": 6.865, "c": 3.481}, "sites": [["Ti", "3f", 0.4125, 0, 0], ["Ti", "3g", 0.749, 0, 0.5], ["Cu", "1a", 0, 0, 0], ["Se", "2d", "1/3", "2/3", 0.5]]}}, "notes_on_the_results": {"notes": ["Through its 4 Se, Ti1 shares edges with 8 Ti, and corners with 16 Ti (Ti–Se–Ti 69 to 140°). Through its 2 Se, Ti2 shares edges with 2 Ti, and corners with 12 Ti (Ti–Se–Ti 69 to 140°). That count leaves out Cu.", "The relaxed crystal is itself among the listed phases, one from OQMD.", "No lower state came from starting with parallel spins."]}, "run_times": {"relaxation_and_ground_state": ["The learned potential PET-MAD, first guess at the structure, which DFT may not use (9 atoms): 12 s on 4 vCPUs (AMD EPYC).", "r²SCAN single point, 5 runs (9 atoms): from 9 s (250 k-points, light settings) to 21 s (896 k-points) on 4 vCPUs (AMD EPYC), summing to 76 s.", "r²SCAN relaxation (9 atoms, 396 k-points, 6 steps): 25 s on 4 vCPUs (AMD EPYC).", "r²SCAN single point with band energies (9 atoms, 396 k-points, bands at 158 k-points): 13 s on 16 vCPUs (AMD EPYC).", "Together these used 11 vCPU-minutes."]}}